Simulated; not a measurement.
{"property": "XPS core-level shifts at a defect", "host": "monoclinic ZrO₂", "formula": "ZrO2", "space_group": "P2_1/c", "defect": "Ga on a site of Zr next to Ga on a site of Zr", "symbol": "Ga_Zr–Ga_Zr(0)", "charge": 0, "series": ["Core-level shifts of Ga in monoclinic ZrO₂", "Core-level shifts of the host's atoms around a guest on a site of Zr next to Ga on a site of Zr in monoclinic ZrO₂"], "method": "Every value is calculated by DFT, and not measured, in the plane-wave PAW program VASP 6.6.1. The cell has 144 sites, on a lattice from r²SCAN in our DFT code, with one mean-value k-point, a cutoff of 410 eV, a finer grid for the density than usual and the PAW files Ga_d_GW, O and Zr_sv. The start is the lowest state of this charge in an earlier search of many sites, shapes and spins, in r²SCAN and HSE06. Its relaxation is in the meta-GGA r²SCAN, as a closed shell. That state's bonds, charges and core levels are used to choose at most three atoms, within 5.5 Å of the defect. On that structure, r²SCAN, the screened hybrid HSE06 and the GGA PBEsol give each one's binding energy as the difference of two total energies (ΔSCF), without and with a whole core hole. Its electron leaves the cell, the valence electrons relax, and the atoms and the other core electrons are held. The hole has no spin, and there is no spin–orbit coupling. Such an energy holds a constant of the PAW file, so only its shift is given, from a reference in the same supercell. Our own code aligns each cell with the perfect one by its far atoms' core levels, and takes out the potential of a charged defect's images, as Kumagai and Oba's point charges (Phys. Rev. B 89, 195205) in the crystal's calculated static permittivity. Bader charges are from critic2, with the smooth valence density summed in the whole density's basins, so they can differ from all-electron ones. The warm-ups start from neutral atoms' density, which in a charged cell draws a harmless warning from VASP's mixer (BRMIX).", "definitions": "A positive shift is to a higher binding energy. It's that between two peaks of one sample, with one Fermi level, in the limit of few defects. A defect that moves the Fermi level also moves all the peaks together, which isn't counted. A charged defect's own potential is counted, with no screening by free carriers or by a nearby defect of the other sign. The initial-state part is from the Kohn–Sham core level in the ground state, and the screening part is the rest, which is negative where the electrons screen the hole better than at the reference. The final state is the one that an SCF with a closed shell reached, and there are no satellites, widths or intensities. Few atoms lie beside a dilute defect, so a shift doesn't show that its peak could be seen. A small v is a vacancy.", "lab_check": "This method missed its lab check, whose mark was a mean miss of 25%. On 36 shifts of a host's atom with one or two known bonds changed, r²SCAN's mean miss was 0.63 eV, or 56% of the measured shifts' mean size (59% in HSE06 and 52% in PBEsol). Of the 34 that were measured at 0.3 eV or more, it gave 33 the right sign and 1 almost no shift, but it gave the smaller shift of Si–H in silicon the wrong sign. All are lines of O, C, Si, Ge or As, so no metal's line was checked, and none was measured at a lone defect in a bulk crystal. They are of the same bond at a surface, at an interface or in a film, where its strain, screening and charge differ. Our shift was too large in 13 of the 14 where our defect was charged (mostly O–H), and too small in 15 of the 22 where it was neutral. On 6 shifts between two forms of a guest, mostly in heavily doped or implanted samples, r²SCAN's mean miss was 2.55 eV (89%), with every sign right. Most of that miss is from two shifts in SiO₂ between forms of opposite charge, which it made about 2.5 times too large.", "known_error": "In our tests in r²SCAN, a cell about twice as large moved 35 shifts at 16 charged defects by a mean 0.02 eV (1.5% of their mean size) and at most 0.08, and 12 shifts at 6 neutral ones by a mean 0.04 eV (6%) and at most 0.15, at a deep defect in silicon. A cutoff of 600 eV with harder PAW files for the light elements moved 20 shifts by a mean 0.01 eV (0.7%). Like atoms' core levels in the perfect cells differ by up to 0.04 eV, and mostly by under 0.01, so a shift of under 0.1 eV means little. Searching 61 defects again, with three times the random moves, found a lower state at 7 of their 183 stable charges (4%).", "lines": [{"line": "Ga 2p", "atom": "Ga1", "which": "the defect's own Ga", "neighbours_in_r²SCAN": "5 O at 1.88 to 2.35 Å", "Bader_charge_in_r²SCAN_e": 1.97, "against": "the line of Ga_Zr(-1) in the same crystal", "shift_eV": {"r²SCAN": 0.45, "HSE06": 0.46, "PBEsol": 0.46}, "agreement_between_methods": "The three methods agree on the sign. They span 0.01 eV, or 2% of their mean size.", "parts_in_r²SCAN_eV": {"initial_state": 0.42, "screening": 0.03}, "alignment_and_images_included_in_r²SCAN_eV": 0.09, "reference_sites_in_r²SCAN": [{"neighbours": "6 O at 1.93 to 2.25 Å", "Bader_charge_e": 1.99}]}, {"line": "Ga 2p", "atom": "Ga2", "which": "the defect's own Ga", "neighbours_in_r²SCAN": "6 O at 1.88 to 2.40 Å", "Bader_charge_in_r²SCAN_e": 1.97, "against": "the line of Ga_Zr(-1) in the same crystal", "shift_eV": {"r²SCAN": -0.01, "HSE06": -0.01, "PBEsol": 0.01}, "agreement_between_methods": "The three methods agree that it's within 0.1 eV of zero. They span 0.02 eV.", "parts_in_r²SCAN_eV": {"initial_state": -0.02, "screening": 0.01}, "alignment_and_images_included_in_r²SCAN_eV": 0.09, "reference_sites_in_r²SCAN": [{"neighbours": "6 O at 1.93 to 2.25 Å", "Bader_charge_e": 1.99}]}, {"line": "O 1s", "atom": "O7", "which": "the O whose bonds the defect changes most, or one of several such, which is on or near a site of its own, 1.9 Å from the nearest part of the defect", "neighbours_in_r²SCAN": "1 O at 1.50 Å, 1 Ga at 1.91 Å and 1 Zr at 2.78 Å", "Bader_charge_in_r²SCAN_e": -0.69, "against": "the line of O on the same kind of site in the perfect crystal", "shift_eV": {"r²SCAN": 2.31, "HSE06": 2.45, "PBEsol": 2.16}, "shift_from_the_mean_line_of_all_its_sites_eV": {"r²SCAN": 2.09, "HSE06": 2.2, "PBEsol": 1.93}, "agreement_between_methods": "The three methods agree on the sign. They span 0.29 eV, or 13% of their mean size.", "parts_in_r²SCAN_eV": {"initial_state": 2.21, "screening": 0.1}, "alignment_and_images_included_in_r²SCAN_eV": -0.15, "reference_sites_in_r²SCAN": [{"share": 0.5, "neighbours": "4 Zr at 2.15 to 2.27 Å", "Bader_charge_e": -1.36, "shift_from_the_mean_eV": 0.22}, {"is_this_atom's": true, "share": 0.5, "neighbours": "3 Zr at 2.05 to 2.16 Å", "Bader_charge_e": -1.3, "shift_from_the_mean_eV": -0.22}]}], "structure_in_r²SCAN": {"shape": "One Ga lies 0.40 Å from a 7-fold site of Zr, with 5 O at 1.88 to 2.35 Å. One Ga lies 0.41 Å from a 7-fold site of Zr, with 6 O at 1.88 to 2.40 Å. Those two atoms are 4.17 Å apart. Of the host's other atoms, these have drawn together: O–Zr from 3.61 to 2.78 Å and O–O from 2.55 to 1.50 Å. Of the host's other atoms, these have drawn apart: O–Zr from 2.07 to 3.04 Å.", "largest_force_eV_per_Å": 0.03, "triplet_above_the_closed_shell_at_this_structure_and_k_point_eV": 3.41, "nearest_and_most_shifted_atoms": {"columns": "atom, x, y and z (Å from the defect's middle), Bader charge (e), and initial-state shift (eV; Ga 2p, O 1s and Zr 3d) from its own site in the perfect crystal, or for one of the defect's own atoms from its reference", "rows": ["Ga1 -0.296 1.311 1.597 +1.97 +0.42", "Ga2 0.296 -1.311 -1.596 +1.97 -0.02", "O3 -1.284 -0.221 2.036 -1.30 +0.06", "O4 -1.749 2.256 0.874 -1.31 +0.34", "O5 -1.412 -2.093 -1.666 -1.30 +0.00", "O6 0.540 2.629 2.658 -1.34 +0.23", "O7 0.058 0.322 -0.627 -0.69 +2.21", "O8 1.405 -2.542 -2.601 -1.35 +0.19", "O9 1.054 0.391 0.488 -0.76 +2.29", "O10 -0.425 -0.303 -3.178 -1.30 -0.02", "O11 1.040 -2.309 -0.010 -1.35 +0.04", "O12 1.101 0.075 3.028 -1.34 -0.31", "O13 2.030 0.143 -2.397 -1.34 -0.55", "O14 1.077 2.926 -0.021 -1.30 -0.48", "Zr15 -2.148 -1.400 -3.573 +2.67 -0.02", "O16 -2.209 3.087 3.545 -1.31 +0.07", "Zr17 -2.639 1.695 -0.952 +2.64 +0.40", "O18 -4.114 2.765 0.027 -1.34 +0.34"]}, "references": {"Ga_Zr(-1)": "One Ga lies on a 7-fold site of Zr, with 6 O at 1.93 to 2.25 Å."}, "primitive_cell_Å": ["5.1534 0.0000 -0.0098", "0.0000 5.2249 0.0000", "-0.8617 0.0000 5.2606"], "supercell_matrix": [[-1, -2, -1], [1, -2, 1], [-2, 1, 1]], "nearest_image_Å": 12.5}, "run_times": ["r²SCAN relaxation in VASP, with core levels and a triplet's single point, 2 runs (144 atoms): 1,175 to 2,244 s each on 16 vCPUs (AMD EPYC).", "r²SCAN relaxation of the perfect cell in VASP, with core levels (144 atoms): 244 s on 16 vCPUs (Intel Xeon).", "r²SCAN single point in VASP, and its Bader charges in critic2, 3 runs (144 atoms): 414 to 491 s each on 16 vCPUs (AMD EPYC).", "r²SCAN single points without a core hole and with each, in VASP, from a semilocal warm-up, 3 runs (144 atoms): 432 to 1,032 s each on 16 vCPUs (AMD EPYC, Intel Xeon).", "HSE06 single point without a core hole, in VASP, from a semilocal warm-up, 3 runs (144 atoms): 681 to 1,560 s each on 16 vCPUs (AMD EPYC, Intel Xeon).", "HSE06 single point with a core hole, in VASP, from a semilocal warm-up, 6 runs (144 atoms): 877 to 1,402 s each on 16 vCPUs (AMD EPYC).", "PBEsol single points without a core hole and with each, in VASP, from a semilocal warm-up, 3 runs (144 atoms): 292 to 747 s each on 16 vCPUs (AMD EPYC).", "PBEsol single point without a core hole, in VASP, from a semilocal warm-up (144 atoms): 203 s on 16 vCPUs (AMD EPYC)."]}